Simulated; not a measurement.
{"formula": "Fe3Al2Si3O12", "space_group": "Cc", "property": "dielectric response", "method": {"name": "r²SCAN+U (U = 2.5 eV on Fe) finite displacements for the vibrations and the Born charges, by forces and Berry phases, and HSE06 perturbation theory for the electronic permittivity, at 0 K, in its magnetic order", "program": "dft", "known_error": "In our tests of this method on magnetic insulators in which HSE06 gave a value, most of them with a U, the electronic permittivity was typically 5% from the measured one (12 crystals, whose mean errors reached 10%), and the static one typically 7% (15, many measured at room temperature, whose mean errors reached 21%)."}, "notes": ["Perturbation theory here doesn't take r²SCAN with spin, so the electronic permittivity is HSE06's, on the same structure.", "The indices and the reflectance, at normal incidence, hold well below the gap and above the vibrations, and the polarisability is by Clausius and Mossotti's relation.", "Tensors have x along a and y in the plane of a and b, and a Born tensor is that of the atom at its site's listed position, with a row for each direction of the field. An element's sites are numbered in the structure's order.", "The listed frequencies are harmonic, at Γ and transverse, with each degenerate set given once. Stability away from Γ wasn't calculated.", "The static permittivity is for a cell that keeps its shape, so it leaves out any part from a piezoelectric strain.", "The remaining notes are on the crystal's structure and ground state.", "The measured crystal that matches it was made under high pressure, and may be only metastable at normal pressure.", "In our tests on oxides, the gap in r²SCAN with a U missed measured ones by 0.5 eV on average, and was about as often too wide as too narrow.", "r²SCAN+U can choose the wrong magnetic order, or give one to a crystal that really has none.", "With a U, an order of the d orbitals can distort a crystal far more than it really does."], "caution": "The crystal's structure or ground state is in some doubt; see the notes after the results.", "structure": {"cell": {"a": 16.314, "b": 11.537, "c": 11.535, "beta": 134.99}, "sites": [["Fe", "4a", 0, 0.0018, 0], ["Fe", "4a", 0.0002, 0.4979, 0.2502], ["Fe", "4a", 0.123, 0.2524, 0.2493], ["Fe", "4a", 0.2464, 0.375, 0.6198], ["Fe", "4a", 0.2509, 0.1249, 0.125], ["Fe", "4a", 0.3731, 0.2479, 0.9995], ["Al", "4a", 0.2479, 0.0009, 0.373], ["Al", "4a", 0.2488, 0.4985, 0.8726], ["Al", "4a", 0.4965, 0.2512, 0.8723], ["Al", "4a", 0.499, 0.2497, 0.3744], ["Si", "4a", 0.123, 0.2495, 0.7472], ["Si", "4a", 0.2474, 0.125, 0.6235], ["Si", "4a", 0.2483, 0.375, 0.1239], ["Si", "4a", 0.373, 0.2504, 0.4973], ["Si", "4a", 0.4971, 0.0003, 0.9971], ["Si", "4a", 0.4969, 0.4997, 0.2469], ["O", "4a", 0.0324, 0.1994, 0.5598], ["O", "4a", 0.0327, 0.2982, 0.7548], ["O", "4a", 0.0447, 0.4024, 0.453], ["O", "4a", 0.0464, 0.0972, 0.8874], ["O", "4a", 0.0947, 0.0486, 0.2544], ["O", "4a", 0.0952, 0.4531, 0.1863], ["O", "4a", 0.1502, 0.2163, 0.4777], ["O", "4a", 0.1505, 0.2855, 0.076], ["O", "4a", 0.1983, 0.0338, 0.6712], ["O", "4a", 0.2003, 0.4657, 0.9779], ["O", "4a", 0.2125, 0.3471, 0.7864], ["O", "4a", 0.2144, 0.1526, 0.8874], ["O", "4a", 0.2813, 0.3477, 0.4532], ["O", "4a", 0.2829, 0.1527, 0.3581], ["O", "4a", 0.296, 0.0347, 0.5741], ["O", "4a", 0.2984, 0.4656, 0.2707], ["O", "4a", 0.3449, 0.2151, 0.7704], ["O", "4a", 0.3453, 0.2831, 0.173], ["O", "4a", 0.4001, 0.0489, 0.9914], ["O", "4a", 0.4002, 0.4488, 0.0601], ["O", "4a", 0.4467, 0.4026, 0.7862], ["O", "4a", 0.4489, 0.0975, 0.3583], ["O", "4a", 0.4637, 0.2025, 0.686], ["O", "4a", 0.4643, 0.2995, 0.4918]], "relaxed_in": "r²SCAN+U (U = 2.5 eV on Fe)", "starting_structure": "a measured one from the Crystallography Open Database"}, "values": {"static_permittivity": 13.0, "electronic_permittivity": 3.31, "ionic_permittivity": 9.71, "refractive_index": 1.82, "principal_refractive_indices": [1.819, 1.82, 1.82], "birefringence": 0.0, "reflectance_below_the_gap": 0.084, "electronic_polarisability_Å3_per_formula_unit": 19.9, "static_permittivity_tensor": [[13.0, 0, 0], [0, 13.1, 0], [0, 0, 13.0]], "electronic_permittivity_tensor": [[3.31, 0, 0], [0, 3.31, 0], [0, 0, 3.31]], "born_charges_e": [{"site": "Fe1", "mean": 2.44, "tensor": [[2.51, -0.1, -0.15], [-0.09, 2.34, -0.09], [-0.16, -0.09, 2.49]]}, {"site": "Fe2", "mean": 2.44, "tensor": [[2.49, 0.07, -0.18], [0.07, 2.33, 0.08], [-0.17, 0.08, 2.51]]}, {"site": "Fe3", "mean": 2.44, "tensor": [[2.5, 0.07, 0.17], [0.08, 2.32, -0.08], [0.17, -0.08, 2.51]]}, {"site": "Fe4", "mean": 2.44, "tensor": [[2.45, 0.01, 0], [0.01, 2.67, 0], [0, 0, 2.21]]}, {"site": "Fe5", "mean": 2.44, "tensor": [[2.21, 0.01, 0], [0, 2.67, -0.01], [0, -0.01, 2.45]]}, {"site": "Fe6", "mean": 2.44, "tensor": [[2.5, -0.09, 0.17], [-0.08, 2.34, 0.09], [0.16, 0.09, 2.49]]}, {"site": "Al1", "mean": 3.16, "tensor": [[3.22, -0.08, -0.06], [0.08, 3.16, 0.09], [0.06, 0.09, 3.1]]}, {"site": "Al2", "mean": 3.16, "tensor": [[3.1, 0.09, 0.06], [0.09, 3.16, 0.08], [-0.06, -0.08, 3.22]]}, {"site": "Al3", "mean": 3.16, "tensor": [[3.1, 0.08, -0.06], [0.09, 3.16, -0.08], [0.06, 0.08, 3.22]]}, {"site": "Al4", "mean": 3.16, "tensor": [[3.22, -0.08, 0.06], [0.08, 3.16, -0.09], [-0.06, -0.09, 3.1]]}, {"site": "Si1", "mean": 3.19, "tensor": [[3.3, 0.04, 0.3], [-0.07, 2.99, 0.04], [0.29, -0.07, 3.27]]}, {"site": "Si2", "mean": 3.19, "tensor": [[2.99, -0.02, -0.07], [-0.02, 3.59, -0.01], [0.07, -0.02, 2.99]]}, {"site": "Si3", "mean": 3.19, "tensor": [[2.99, 0.01, 0.08], [-0.01, 3.59, -0.03], [-0.07, -0.04, 2.99]]}, {"site": "Si4", "mean": 3.2, "tensor": [[3.28, -0.07, 0.3], [0.03, 3.0, -0.07], [0.3, 0.03, 3.31]]}, {"site": "Si5", "mean": 3.2, "tensor": [[3.29, 0.06, -0.3], [-0.04, 3.0, -0.05], [-0.31, 0.03, 3.32]]}, {"site": "Si6", "mean": 3.18, "tensor": [[3.29, -0.04, -0.3], [0.06, 2.99, 0.05], [-0.29, -0.07, 3.26]]}, {"site": "O1", "mean": -1.93, "tensor": [[-1.78, 0.07, 0.11], [0.07, -1.74, -0.21], [0.13, -0.13, -2.29]]}, {"site": "O2", "mean": -1.94, "tensor": [[-2.29, 0.12, 0.11], [0.2, -1.73, -0.07], [0.1, -0.06, -1.79]]}, {"site": "O3", "mean": -1.93, "tensor": [[-1.91, 0.31, 0.13], [0.26, -2.13, -0.05], [0.1, -0.03, -1.76]]}, {"site": "O4", "mean": -1.93, "tensor": [[-1.77, 0.05, 0.08], [0.08, -2.13, -0.26], [0.13, -0.32, -1.91]]}, {"site": "O5", "mean": -1.94, "tensor": [[-2.29, -0.12, -0.1], [-0.2, -1.73, -0.07], [-0.09, -0.06, -1.78]]}, {"site": "O6", "mean": -1.94, "tensor": [[-1.81, 0.07, -0.09], [0.08, -1.72, 0.2], [-0.1, 0.15, -2.28]]}, {"site": "O7", "mean": -1.94, "tensor": [[-1.75, 0.09, -0.17], [0.12, -1.94, 0.22], [-0.23, 0.23, -2.11]]}, {"site": "O8", "mean": -1.94, "tensor": [[-2.12, -0.25, -0.24], [-0.22, -1.9, -0.15], [-0.18, -0.1, -1.79]]}, {"site": "O9", "mean": -1.93, "tensor": [[-2.13, -0.24, 0.23], [-0.21, -1.91, 0.14], [0.18, 0.09, -1.76]]}, {"site": "O10", "mean": -1.94, "tensor": [[-1.76, -0.1, 0.18], [-0.13, -1.94, 0.22], [0.23, 0.24, -2.12]]}, {"site": "O11", "mean": -1.93, "tensor": [[-1.9, -0.32, -0.11], [-0.28, -2.16, -0.08], [-0.05, -0.05, -1.74]]}, {"site": "O12", "mean": -1.93, "tensor": [[-1.76, 0.03, -0.09], [0.06, -2.12, 0.27], [-0.12, 0.32, -1.92]]}, {"site": "O13", "mean": -1.93, "tensor": [[-1.91, 0.32, -0.13], [0.27, -2.13, 0.05], [-0.1, 0.03, -1.76]]}, {"site": "O14", "mean": -1.94, "tensor": [[-1.75, -0.05, -0.05], [-0.07, -2.17, -0.27], [-0.11, -0.32, -1.89]]}, {"site": "O15", "mean": -1.94, "tensor": [[-2.09, 0.23, 0.24], [0.21, -1.94, -0.15], [0.18, -0.1, -1.78]]}, {"site": "O16", "mean": -1.93, "tensor": [[-1.78, 0.1, 0.18], [0.16, -1.91, -0.21], [0.23, -0.24, -2.11]]}, {"site": "O17", "mean": -1.94, "tensor": [[-1.79, -0.1, -0.19], [-0.16, -1.91, -0.21], [-0.24, -0.24, -2.12]]}, {"site": "O18", "mean": -1.93, "tensor": [[-2.1, 0.22, -0.23], [0.21, -1.95, 0.14], [-0.17, 0.1, -1.75]]}, {"site": "O19", "mean": -1.93, "tensor": [[-2.27, 0.16, -0.13], [0.22, -1.74, 0.07], [-0.11, 0.08, -1.8]]}, {"site": "O20", "mean": -1.93, "tensor": [[-1.77, -0.06, -0.12], [-0.06, -1.75, -0.22], [-0.13, -0.13, -2.28]]}, {"site": "O21", "mean": -1.94, "tensor": [[-1.9, -0.33, 0.11], [-0.28, -2.16, 0.09], [0.05, 0.05, -1.75]]}, {"site": "O22", "mean": -1.94, "tensor": [[-1.74, -0.03, 0.06], [-0.05, -2.17, 0.28], [0.1, 0.32, -1.9]]}, {"site": "O23", "mean": -1.94, "tensor": [[-1.81, -0.06, 0.1], [-0.08, -1.73, 0.21], [0.11, 0.15, -2.28]]}, {"site": "O24", "mean": -1.93, "tensor": [[-2.27, -0.15, 0.13], [-0.22, -1.74, 0.07], [0.11, 0.08, -1.79]]}], "infrared_active_frequencies_cm-1": [103, 103, 106, 106, 108, 108, 112, 113, 113, 118, 119, 119, 124, 125, 127, 128, 130, 132, 139, 140, 140, 142, 153, 154, 155, 158, 158, 158, 164, 164, 175, 176, 177, 181, 186, 187, 187, 194, 194, 195, 211, 211, 211, 215, 216, 219, 219, 220, 233, 234, 234, 235, 237, 240, 242, 244, 246, 254, 256, 256, 266, 266, 267, 272, 272, 273, 285, 285, 285, 298, 298, 305, 306, 312, 312, 313, 314, 315, 315, 319, 320, 326, 326, 326, 331, 331, 331, 335, 338, 339, 340, 341, 342, 345, 346, 346, 346, 347, 347, 364, 365, 366, 366, 367, 367, 368, 369, 371, 371, 375, 375, 376, 377, 392, 397, 397, 397, 412, 412, 412, 423, 423, 425, 444, 444, 445, 445, 445, 446, 446, 458, 459, 459, 461, 461, 461, 471, 471, 471, 481, 482, 486, 486, 486, 487, 492, 493, 493, 497, 497, 497, 510, 510, 510, 518, 519, 528, 528, 528, 540, 540, 550, 556, 556, 556, 561, 564, 565, 565, 578, 578, 578, 588, 589, 610, 610, 611, 621, 621, 622, 623, 625, 625, 631, 632, 632, 634, 634, 690, 857, 858, 858, 859, 859, 869, 869, 870, 871, 871, 871, 876, 876, 876, 877, 878, 878, 897, 897, 899, 899, 899, 901, 902, 902, 903, 908, 909, 909, 914, 937, 937, 937, 938, 938, 938, 938, 956, 957, 958, 963, 963, 964, 1016, 1035, 1040, 1040, 1040], "permittivity_that_each_adds": [0.49, 0.4, 0.43, 0.04, 0.3, 0.1, 0.03, 0.02, 0.01, 0.09, 0.23, 0.03, 0.32, 0.4, 0.72, 0.0, 0.33, 0.37, 0.0, 0.0, 0.0, 0.0, 0.05, 0.06, 0.08, 0.02, 0.01, 0.01, 0.0, 0.01, 0.0, 0.0, 0.0, 0.0, 0.0, 0.0, 0.0, 0.25, 0.25, 0.24, 0.0, 0.0, 0.0, 0.0, 0.0, 0.0, 0.0, 0.0, 0.01, 0.01, 0.05, 0.07, 0.08, 0.0, 0.0, 0.02, 0.02, 0.0, 0.0, 0.0, 0.0, 0.0, 0.0, 0.0, 0.0, 0.0, 0.0, 0.0, 0.0, 0.0, 0.0, 0.01, 0.0, 0.12, 0.13, 0.11, 0.0, 0.02, 0.01, 0.0, 0.0, 0.0, 0.0, 0.0, 0.0, 0.0, 0.0, 0.01, 0.0, 0.0, 0.06, 0.07, 0.07, 0.0, 0.0, 0.0, 0.0, 0.02, 0.01, 0.0, 0.0, 0.0, 0.02, 0.01, 0.07, 0.01, 0.04, 0.21, 0.18, 0.22, 0.0, 0.09, 0.09, 0.0, 0.0, 0.0, 0.0, 0.0, 0.0, 0.0, 0.0, 0.0, 0.0, 0.0, 0.01, 0.0, 0.09, 0.26, 0.35, 0.35, 0.03, 0.02, 0.0, 0.17, 0.14, 0.16, 0.0, 0.0, 0.0, 0.0, 0.0, 0.0, 0.0, 0.0, 0.0, 0.0, 0.0, 0.0, 0.0, 0.0, 0.0, 0.0, 0.0, 0.0, 0.0, 0.0, 0.01, 0.01, 0.01, 0.0, 0.0, 0.0, 0.0, 0.0, 0.0, 0.0, 0.06, 0.06, 0.06, 0.0, 0.0, 0.0, 0.0, 0.0, 0.0, 0.0, 0.0, 0.0, 0.0, 0.0, 0.0, 0.0, 0.0, 0.01, 0.01, 0.01, 0.0, 0.0, 0.0, 0.0, 0.0, 0.0, 0.0, 0.0, 0.0, 0.0, 0.0, 0.0, 0.0, 0.0, 0.12, 0.11, 0.14, 0.0, 0.04, 0.01, 0.0, 0.0, 0.04, 0.04, 0.04, 0.0, 0.0, 0.0, 0.0, 0.0, 0.0, 0.0, 0.0, 0.0, 0.0, 0.0, 0.0, 0.0, 0.0, 0.0, 0.01, 0.01, 0.0, 0.06, 0.05, 0.05, 0.0, 0.0, 0.0, 0.0, 0.0], "other_optical_frequencies_cm-1": [], "highest_polar_longitudinal_frequency_cm-1": 1041}, "measured": ["The measured refractive index is 1.83, for visible light, on a synthetic sample (quoted by Fleischer et al., U.S. Geological Survey Bulletin 1627, 1984).", "An index that is measured with visible or near-infrared light lies above its long-wavelength limit, and the more so the nearer the light is to the gap.", "Measured on Fe3Al2Si3O12 (almandine garnet, Ia-3d): refractive index 1.83 (at 589 nm, cubic).", "Measured on Fe3Al2(SiO4)3 (almandine, Ia-3d): refractive index 1.83 (at 589 nm, approximate).", "Measured on Fe3Al2(SiO4)3 (almandine garnet): refractive index 1.83 (single crystal, at 589 nm, natural mineral)."], "ground_state": {"method": "r²SCAN+U", "program": "dft", "energy_above_hull_meV_per_atom": 0, "magnetic_order": "ferrimagnetic", "kind_of_order_is_decided_in_this_method": false}, "notes_on_the_results": {"notes": ["Of the 9.71 that the ions add to the mean permittivity, 0.72 comes from the vibration at 127 cm⁻¹ (kinetic energy 77% Fe and 14% O). The lowest vibration that adds 0.1 or more is at 103 cm⁻¹ (87% Fe), and adds 0.49. The polar vibrations' mean frequency, weighted by what each adds and taken over inverse squares, is 160 cm⁻¹.", "The lowest optical vibration's kinetic energy is 87% Fe, and the highest one's 62% O and 38% Si.", "For comparison, the crystal was relaxed again and calculated wholly in PBEsol, with a U of 3.5 eV on Fe. Its volume there is the same. Its gap on the k-mesh is then 3.04 eV. That gives a mean electronic permittivity of 3.72 and a static one of 14.8, with the lowest vibration at 98 cm⁻¹. That relaxation, and any run in PBEsol with phonons or Berry phases, count in this record's times, but not in its values.", "The remaining notes are on the crystal's structure and ground state.", "The crystal's structure is within 0.1 Å of space group Ia-3d.", "The crystal's relaxation began in space group Ia-3d with 80 atoms in the primitive cell, and didn't keep that symmetry.", "The magnetic order is undecided, since the lowest states are too close to rank with confidence. Its opposed Fe moments are equal, as in an antiferromagnet, and it counts as ferrimagnetic only because no symmetry relates their sites."]}, "run_times": {"this_property": ["r²SCAN+U finite-difference Γ-point phonons with their ground state (80 atoms, 16 k-points, spin-polarised): 44 min on one H100 GPU.", "r²SCAN+U single point with Berry-phase polarisation, 143 runs (80 atoms, 3×3×3 k-mesh, spin-polarised): 9.0 to 39 min each on 16 vCPUs, summing to 38 h.", "r²SCAN+U single point with Berry-phase polarisation, 98 runs (80 atoms, 3×3×3 k-mesh, spin-polarised): 82 to 92 s each on one H100 GPU, summing to 2.3 h.", "HSE06 single point (80 atoms, 4 k-points, spin-polarised): 28 min on 16 vCPUs (AMD EPYC).", "HSE06 DFPT permittivity and Born charges with their ground state (80 atoms, 4 k-points, spin-polarised): 2.8 h on 32 vCPUs (Intel Xeon).", "PBEsol+U single point, 2 runs (80 atoms, 16 k-points, spin-polarised): 91 s to 2.3 min each on 4 vCPUs.", "PBEsol+U search for the lowest filling of the orbitals (80 atoms, 4 k-points, spin-polarised, light settings): 3.9 min on 4 vCPUs (AMD EPYC 9R45).", "PBEsol+U relaxation (80 atoms, 16 k-points, spin-polarised, 7 steps): 4.5 min on 4 vCPUs (AMD EPYC).", "PBEsol+U relaxation (80 atoms, 60 k-points, spin-polarised, 2 steps): 3.1 min on 16 vCPUs (AMD EPYC).", "PBEsol+U single point with band energies (80 atoms, 60 k-points, bands at 57 k-points, spin-polarised): 9 s on one H100 GPU.", "PBEsol+U single point with band energies (80 atoms, 60 k-points, bands at 70 k-points, spin-polarised): 5.6 min on 16 vCPUs (AMD EPYC).", "PBEsol+U DFPT Γ-point phonons, permittivity and Born charges with their ground state (80 atoms, 16 k-points, 16-point k-mesh for the field's response in a reduced basis, spin-polarised): 2.0 h on one H100 GPU.", "Together these used 710 vCPU-hours and 5.0 h of an H100."]}}